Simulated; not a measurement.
{"step": "CHCCCH* → 2 CHC*", "face": "Rh(100)", "about": "Part of a network of reactions for the thermal atomic layer deposition of Rh on itself. The slab was cut from the crystal at rev-vdW-DF2's lattice (a = 3.811 Å), and is 7.6 Å thick, with its lowest 60% of atoms held. In rev-vdW-DF2 its surface energy is 14% above that of the lowest face that was tried, (111). In rev-vdW-DF2's tests of this slab with Cl, CO and an adatom, a finer k-mesh than the energies' moved an energy of adsorption by up to 0.01 eV (0.6%), a wider cell (where the site was the same) by 0.007 eV (0.4%), and more held layers by 0.02 eV (1.1%), where the percentages are of those energies' mean size.", "method": "Plane-wave PAW DFT in our DFT code. rev-vdW-DF2 made the structures and vibrations, from starts that learned potentials proposed, and r²SCAN+rVV10, optB88-vdW and RPBE are single points on those structures. optB88-vdW is close kin to rev-vdW-DF2, so their agreement shows little, and RPBE has no dispersion, so it binds large fragments too weakly. A star marks what is adsorbed. Each fragment is alone in its cell on a clean face, where a film that grows is crowded and rough. Energies are electronic, with no zero-point energy unless they say so. The slab is Rh80, with its lowest 48 atoms held, in a cell of 1.16 nm² by 22.5 Å, with a dipole correction. Its k-mesh is 2×2 shifted for structures and 3×3 for energies, which are extrapolated from a Gaussian smearing of 0.2 eV. Each energy had a search for lower electronic states. rev-vdW-DF2's also tested for a magnet, and the other methods have spin only where it found one. Wavenumbers are with the slab held still, so by the reduced mass the stretch of a bond to one of its atoms is too low, by up to about half where that atom is much the lighter. Reactants and products are each at their lowest found, and apart, from runs that aren't among those timed here. Free molecules and solids were relaxed in rev-vdW-DF2 too, in cells and meshes of their own, and each method has one cutoff for them and the slab. Atoms count as bonded within 1.22 times the sum of their covalent radii plus 0.1 Å, and hollows of different stacking aren't told apart.", "search": "The learned potential PET-MAD began 18 scans and 40 guesses with the bonds half made, and refined the lowest, which it also tried at 24 other places. Another learned potential climbed from 32 copies of the lowest tops. DFT tried 2 of the lowest paths, and a lower one may exist. Moves between sites and conformers are taken to be faster than the step. One calculator jumped between all these structures, which is the likely cause of any warning on its trajectory's energy.", "known_errors": ["Against 15 barriers of small molecules on Ru, Rh, Ir and NiAl, derived from measurements (three are those of functionals that match molecular beams, one of them RPBE), the mean absolute error was 0.41 eV (46% of the mean size) in rev-vdW-DF2, 0.50 (55%) in r²SCAN+rVV10, 0.35 (39%) in optB88-vdW and 0.16 (18%) in RPBE. On average rev-vdW-DF2 put the 7 from the gas 0.56 eV (77%) too low, the 5 splittings on the surface 0.29 eV (31%) too low and the 3 recombinations 0.28 eV (22%) too high. In rev-vdW-DF2, 29 differences between them of over 0.2 eV (0.87 on average) were 58% off, and 86% had the right sign. So rev-vdW-DF2 missed our pass mark (0.2 eV and 25%, with differences under 50% off and 85% right in sign). RPBE met it. Trends between faces are barely tested. No measured case had a halogen, a precursor or a large ligand, or was on Mo or a silicide.", "A random 162 steps were searched again on PET-MAD alone, about three times as hard and from another seed. In rev-vdW-DF2 its top was over 0.1 eV lower (about 14% of a typical barrier) in 24, and that much higher in 11. Only 10 of the lower ones were converged saddles that lead to the products, and those were at most 0.5 eV lower.", "As a test of the program alone, VASP made r²SCAN+rVV10 single points on the same structures for 1099 steps of smaller fragments without spin. Its barriers differed from our DFT code's by a mean 0.004 eV (0.6% of their mean size), and by at most 0.03."], "outcome": "The top is a saddle that was converged on DFT's forces, with a negative curvature along its mode. DFT relaxations from its two sides gave the structures before and after it. Those could stop at 0.05 eV/Å, so either may be a shelf and no true minimum.", "top_above_the_reactants_eV": {"rev-vdW-DF2": 1.25, "r²SCAN+rVV10": 1.29, "optB88-vdW": 1.31, "RPBE": 1.25, "range": "0.06 eV, 5% of their mean size (0.06 eV without RPBE)"}, "top_above_the_free_molecule_eV": {"rev-vdW-DF2": -3.78, "r²SCAN+rVV10": -4.28, "optB88-vdW": -3.44, "RPBE": -2.46, "range": "1.82 eV, 52% of their mean size (0.84 eV without RPBE)", "signs": "agree"}, "reaction_energy_eV": {"rev-vdW-DF2": -0.26, "r²SCAN+rVV10": -0.38, "optB88-vdW": -0.21, "RPBE": -0.28, "range": "0.17 eV, 60% of their mean size (0.17 eV without RPBE)", "signs": "agree"}, "rates": {"about": "By transition-state theory, at kT/h over the highest in free energy of the top and the two sides, with no tunnelling, diffusion or count of equivalent paths. Where two fragments meet, a constant is per site, and is to be multiplied by both coverages. The adsorbate's atoms vibrate harmonically on a rigid slab, with imaginary modes and those under 50 cm⁻¹ raised to that, which understates the entropy of what is loosely bound.", "°C": [200, 300, 400], "forward": {"rev-vdW-DF2_zero_point_change_to_the_top_eV": -0.07, "rev-vdW-DF2_prefactor_over_the_top_at_300_°C_per_s": "1.1e+13", "log10_rate_constant_per_s": {"rev-vdW-DF2": [0.4, 2.7, 4.3], "r²SCAN+rVV10": [0.0, 2.4, 4.0], "optB88-vdW": [-0.2, 2.2, 3.8], "RPBE": [0.4, 2.7, 4.3], "range": [0.6, 0.5, 0.5], "range_without_RPBE": [0.6, 0.5, 0.5]}}, "backward": {"rev-vdW-DF2_zero_point_change_to_the_top_eV": -0.01, "rev-vdW-DF2_prefactor_over_the_top_at_300_°C_per_s": "4.1e+12", "log10_rate_constant_per_s": {"rev-vdW-DF2": [-3.4, -0.6, 1.4], "r²SCAN+rVV10": [-5.1, -2.0, 0.2], "optB88-vdW": [-3.5, -0.6, 1.3], "RPBE": [-3.6, -0.8, 1.2], "range": [1.7, 1.4, 1.2], "range_without_RPBE": [1.7, 1.4, 1.2]}}, "from_the_gas": {"about": "Of an ideal gas that is trapped at every collision, and then either leaves or takes this step, on 15 sites a nm².", "collisions_per_site_and_s_at_10_Pa": [11000.0, 10000.0, 9600.0], "log10_chance_per_collision": {"rev-vdW-DF2": [0.0, 0.0, 0.0], "r²SCAN+rVV10": [0.0, 0.0, 0.0], "optB88-vdW": [0.0, 0.0, 0.0], "RPBE": [0.0, 0.0, 0.0], "range": [0.0, 0.0, 0.0], "range_without_RPBE": [0.0, 0.0, 0.0]}}}, "in_rev-vdW-DF2": {"apart": {"CHCCCH*": "C to 2 Rh (×4)", "CHC*": "C to 4 Rh; C to 2 Rh"}, "along_the_path": {"before": {"eV_against_the_top_on_the_structures_mesh": -1.2, "parting_C3–C4_Å": 1.34, "bonded": "C to 2 Rh (×4)"}, "top": {"eV_against_the_top_on_the_structures_mesh": 0.0, "parting_C3–C4_Å": 1.86, "bonded": "C to 2 Rh (×2); C to 4 Rh (×2)"}, "after": {"eV_against_the_top_on_the_structures_mesh": -0.97, "parting_C3–C4_Å": 2.73, "bonded": "C to 2 Rh (×2); C to 4 Rh (×2)"}}, "at_the_top": {"bonds_to_the_slab_Å": {"C1–Rh(s)": [2.09, 2.09], "C3–Rh(s)": [1.99, 1.99, 2.51, 2.51], "C4–Rh(s)": [1.99, 1.99, 2.52, 2.52], "C5–Rh(s)": [2.09, 2.09]}, "own_bonds_Å": {"C1–H2": 1.09, "C1–C3": 1.38, "C3–C4": 1.86, "C4–C5": 1.38, "C5–H6": 1.09}, "bader_charge_e": -0.65, "bader_charges_e": {"C1": -0.21, "H2": 0.11, "C3": -0.23, "C4": -0.23, "C5": -0.21, "H6": 0.11}, "work_function_eV": {"clean": 5.37, "with_it": 4.98}, "d_band_centre_of_the_bonded_atoms_when_clean_eV": -1.69, "largest_move_of_a_slab_atom_Å": 0.18, "wavenumbers_cm-1": "531i 168 285 309 357 404 433 455 458 469 643 645 894 899 1236 1250 3074 3074", "structure_Å": "C1 0.00 0.00 1.60; H2 0.00 -0.44 2.60; C3 0.00 1.32 1.21; C4 0.00 3.18 1.21; C5 0.00 4.51 1.60; H6 0.00 4.95 2.60; Rh(s) 1.35 -0.48 0.09; Rh(s) -1.35 -0.48 0.09; Rh(s) 1.42 2.25 0.16; Rh(s) -1.42 2.25 0.16; Rh(s) 1.35 4.99 0.09; Rh(s) -1.35 4.99 0.09"}}, "notes": ["No barrier was sought between the gas and its adsorbed state."], "run_times": ["a search for a fragment's poses with the learned potential PET-MAD (86 atoms): 456 s on 16 vCPUs (AMD EPYC).", "a search for a step's saddles with the learned potential PET-MAD (86 atoms): 583 s on 16 vCPUs (AMD EPYC).", "rev-vdW-DF2 search for a saddle and its ends in our DFT code, with the learned potential PET-MAD choosing the steps (86 atoms): 794 s on 16 vCPUs (AMD EPYC).", "rev-vdW-DF2 relaxation of a slab in our DFT code (80 atoms): 67 s on 16 vCPUs (Intel Xeon).", "rev-vdW-DF2 single point on a slab in our DFT code, with a search for lower electronic states, 3 runs (80 to 86 atoms): 26 to 531 s each on 16 vCPUs (AMD EPYC).", "r²SCAN+rVV10 single point on a slab in our DFT code, with a search for lower electronic states, 2 runs (80 to 86 atoms): 244 to 309 s each on 16 vCPUs (Intel Xeon).", "optB88-vdW single point on a slab in our DFT code, with a search for lower electronic states, 2 runs (80 to 86 atoms): 63 to 98 s each on 16 vCPUs (Intel Xeon).", "RPBE single point on a slab in our DFT code, with a search for lower electronic states, 2 runs (80 to 86 atoms): 41 to 165 s each on 16 vCPUs (Intel Xeon).", "searches for saddles and their ends with a learned potential, and not DFT (86 atoms): 18 s on one shared H100.", "rev-vdW-DF2 force constants of an adsorbate by finite differences in our DFT code (86 atoms): 586 s on 16 vCPUs (AMD EPYC)."]}